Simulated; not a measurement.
{"formula": "ReB2", "space_group": "P6_3/mmc", "property": "orbital make-up of the electronic states", "method": {"name": "r²SCAN, with Löwdin's projections of the states", "program": "our DFT code", "known_error": "In our tests on 61 crystals, our DFT code and VASP agreed within 0.05 eV on a centre and 1 point on a share nine times in ten, but another choice of orbitals often changes a share by 10 to 60% of itself, and typically moves a centre by 0.1 eV, or by 0.3 for an early metal's d and 0.7 for a metal's p."}, "notes": ["Our DFT code projects the states on free atoms' orbitals, made orthogonal by Löwdin's method, and our own script averages over energy, so counts and shares are approximate.", "A shell's centre is the mean energy of the middle 80% of its filled states, over all its element's atoms, and its marks are the means around their 10% and 90% points. Its count includes its share of the bonds, so a formally empty shell has one too.", "Energies are from the Fermi level, and states are counted down to −12 eV, or −17 for B 2p. A shell may have gaps between its marks, so its centre is a mean and needn't be a level. Weight in a distant band can pull a mark far out, and the centre too.", "Densities of states are of both spins, and are converged to about 5%, except beside narrow peaks and in dips. Those at the Fermi level are averaged over about 0.1 eV, so beside a steep edge they take in its tail.", "The rest of the states lies in shells that aren't named, such as most elements' outer s, or in no orbital, as between the atoms. Most metals' empty p shells aren't projected on, so their neighbours' counts and shares take in part of that weight.", "These states are calculated without spin–orbit coupling, which would split Re 5d."], "structure": {"cell": {"a": 2.903, "c": 7.461}, "sites": [["Re", "2c", "1/3", "2/3", 0.25], ["B", "4f", "1/3", "2/3", 0.5481]], "relaxed_in": "r²SCAN", "starting_structure": "a measured one from the Crystallography Open Database"}, "values": {"filled_shells": {"Re 5d": {"electrons_per_atom": 5.7, "centre_eV": -3.93, "lower_mark_eV": -7.7, "upper_mark_eV": -1.0}, "B 2p": {"electrons_per_atom": 2.4, "centre_eV": -5.25, "lower_mark_eV": -10.3, "upper_mark_eV": -2.1}}, "states_at_the_fermi_level_per_eV_per_atom": 0.2, "mean_states_per_eV_per_atom_in_ranges_from_the_fermi_level": {"−1.5 to 0 eV": 0.23, "−0.3 to 0 eV": 0.24, "0 to 0.3 eV": 0.17, "0 to 1.5 eV": 0.15}, "shares_at_the_fermi_level_percent": {"Re 5d": 78, "B 2p": 20, "the rest": 2}, "states_at_the_fermi_level_per_eV_per_atom_of_its_element": {"Re 5d": 0.46, "B 2p": 0.058}}, "ground_state": {"method": "r²SCAN", "program": "our DFT code", "energy_above_hull_meV_per_atom": 0, "magnetic_order": "none"}, "notes_on_the_results": {"notes": ["Within 1.5 eV of the Fermi level the density of states, per eV and atom and averaged over about 0.1 eV, is highest (0.33) at −0.45 eV. It stays above half of that from −1.28 to +0.18 eV. Within 1.5 eV of the Fermi level it is lowest (0.088) at −1.45 eV."]}, "run_times": {"this_property": ["Our DFT code, r²SCAN single point with density of states (6 atoms, 980 k-points, 6,084-point k-mesh for the density of states): 10 s on 4 vCPUs (AMD EPYC)."]}}